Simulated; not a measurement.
{"formula": "MgMnV4O12", "space_group": "P1", "property": "magnetocrystalline anisotropy and orbital moments", "method": {"name": "r²SCAN with spin–orbit coupling, in the projected form, by second variation", "program": "dft", "known_error": "Our tests hardly cover such a crystal, and so don't give its error. r²SCAN has no unique form for spins that can tilt. On 60 random magnets with small cells, in the DFT code but with older PAW data and coarser k-meshes, the spin–orbit part in its multicollinear form, which we trust less, differed from the projected form's by a median of 21%, and had the other sign for 6. In the projected form, second variation came within 10% of self-consistent runs for 56 of the 58 of those that had both."}, "notes": ["The anisotropy field is 2K/M, the magnetic hardness is √(K/μ₀M²), and the bound on the energy product is for a coercivity as large as that field.", "The anisotropy is for 0 K, and includes the dipolar energy. We haven't tested the orbital moments against measurements.", "An element's sites are numbered as they come in the structure.", "The remaining notes are on the crystal's structure and ground state.", "In our tests on oxides, the gap in r²SCAN with a U missed measured ones by 0.5 eV on average, and was about as often too wide as too narrow.", "r²SCAN+U can choose the wrong magnetic order, or give one to a crystal that really has none."], "caution": "Some of these results are doubtful; see the notes after them.", "values": {"anisotropy_constant_MJ_per_m3": 0.43, "anisotropy_energy_meV_per_magnetic_atom": 0.26, "easy_axis": "[1 0.09 −0.84]", "hard_axis": "[0.42 1 0.33]", "direction_is_clear_of_the_known_error": null, "anisotropy_field_T": 3.6, "magnetic_hardness_parameter": 2.42, "bound_on_the_energy_product_kJ_per_m3": 18, "spin_magnetisation_T": 0.3, "orbital_moments_μB": {"spins along [1 0.09 −0.84]": {"Mn": -0.02, "V3": -0.014, "V4": -0.004}, "spins along [1 −0.61 0.41]": {"Mn": -0.006, "V3": -0.014, "V4": -0.003}}}, "structure": {"cell": {"a": 4.869, "b": 5.22, "c": 7.623, "alpha": 96.74, "beta": 90.81, "gamma": 90.28}, "sites": [["Mg", "1a", -0.0003, -0.0034, 0.0023], ["Mn", "1a", 0.5029, 0.4852, 0.006], ["V", "1a", 0.0104, 0.5467, 0.7052], ["V", "1a", 0.5072, 0.0501, 0.7047], ["V", "1a", 0.5083, 0.0893, 0.2531], ["V", "1a", 0.9986, 0.6003, 0.2539], ["O", "1a", 0.1561, 0.6228, 0.9245], ["O", "1a", 0.1734, 0.9024, 0.2372], ["O", "1a", 0.1873, 0.293, 0.6344], ["O", "1a", 0.2845, 0.4027, 0.2462], ["O", "1a", 0.3176, 0.7969, 0.6425], ["O", "1a", 0.3663, 0.1409, 0.9265], ["O", "1a", 0.6136, 0.0992, 0.4577], ["O", "1a", 0.69, 0.7854, 0.1264], ["O", "1a", 0.6995, 0.4233, 0.7604], ["O", "1a", 0.7836, 0.3056, 0.1315], ["O", "1a", 0.8102, 0.9237, 0.7653], ["O", "1a", 0.8914, 0.6095, 0.4561]], "relaxed_in": "r²SCAN+U (U = 1.7 eV on Mn and 1 eV on V)", "starting_structure": "a calculated one from the Materials Project"}, "ground_state": {"method": "r²SCAN+U", "program": "dft", "energy_above_hull_meV_per_atom": 77, "magnetic_order": "ferromagnetic"}, "notes_on_the_results": {"notes": ["These values may be far off, even in sign, since it is an insulator whose Mn has 4 of one spin's d orbitals, and none of the other's, over 80% full.", "Spin–orbit coupling is added to the collinear state by second variation. In r²SCAN the spin moments within atomic spheres are Mn 3.29, V1 0.10, V3 0.63, V4 0.12, O7 −0.08 μB. This calculation leaves out the U, so its moments and gap differ from the ground state's. The magnetic atoms are taken to be those of Mn and V3. Without spin–orbit coupling, and on a rough k-mesh, the gap is about 0.7 eV.", "The easiest direction comes out as [1 0.09 −0.84]. Spins along [1 −0.61 0.41] cost 0.257 meV per magnetic atom more, and along [0.42 1 0.33], the hardest, 0.311. The barrier between the first two is K = 0.43 MJ/m³. In our tests on insulators semilocal functionals have missed by as much as this K, so which direction is easiest is in some doubt.", "In meV per magnetic atom, the energy along [1 −0.61 0.41] less that along [1 0.09 −0.84] is made of +0.261 from spin–orbit coupling in second variation and −0.004 from the dipolar fields between the atoms (without a sample's shape). Half the change in each element's spin–orbit energy is Mg +0.000, Mn +0.263, V +0.008, O −0.008. That splits what two elements cause together equally between them, and would add up to the first part if second order were exact.", "Orbital moments are means over a site's atoms, projected on orthogonalised (Löwdin) atomic orbitals, in second variation, and positive where parallel to the atom's spin.", "The dipolar part is summed over the spin density of the run without spin–orbit coupling. It leaves out each atom's field on itself, taking an atom to be all the points that lie nearest to it. With touching spheres as the atoms, it would be +0.003 meV per magnetic atom, in place of −0.004.", "In its projected form, r²SCAN sees the spin density only along the direction that is being tested, so a tilt of the spins away from that direction has no exchange field.", "The finest k-mesh has 640 points, with a smearing of 0.05 eV. The directions are compared by their free energies at that smearing. The PAW data and the cutoff, of 594 eV, are the defaults of the DFT code.", "The remaining notes are on the crystal's structure and ground state.", "Learned potentials relaxed some other structures of this formula and put them higher, and DFT didn't calculate them, so one may still be lower."]}, "run_times": {"this_property": ["r²SCAN single point (18 atoms, 80 k-points, spin-polarised): 2.1 min on 4 vCPUs (Intel Xeon).", "NumPy and SciPy, dipolar sum over the spin density: 26 s on 4 vCPUs (Intel Xeon).", "r²SCAN single point with force-theorem magnetic anisotropy, continued from the converged state, 2 runs (18 atoms, 80 k-points, spin-polarised): 5.4 min and 23 min (640-point k-mesh for the non-self-consistent bands) on 4 vCPUs (Intel Xeon).", "Together these used 2.1 vCPU-hours."]}}